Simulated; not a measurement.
{"formula": "BaErMn2O5", "space_group": "P4/nmm", "property": "magnetic ground state among collinear orders", "method": {"name": "r²SCAN+U (U = 1.7 eV on Mn)", "program": "our DFT code", "known_error": "On oxides and halides with a U in our tests, it told rightly whether a magnet has a net moment or is an antiferromagnet in 158 of 184, missed measured ordered moments by 0.3 μB on average, and gave an order to 10 of 11 that really have none. Its competing phases and elements may have used one too. Put on one zero, their energies agreed within 0.13 meV per atom in nine of ten, but about one magnetic run in fifty ended in another state."}, "notes": ["The moments are spins alone, and a site's is that within a sphere whose radius is about 0.4 of its atom's shortest bond.", "A label such as Mn1 counts that element's sites, in the structure's order.", "Er is calculated as trivalent, with its 4f electrons held in the core, so their moment and levels are left out. Its PAW file is pslibrary's, regenerated with an added f projector that was set by agreement with VASP."], "caution": "Some of these results are doubtful; see the notes after them.", "structure": {"origin_choice": 2, "cell": {"a": 5.542, "c": 7.58}, "sites": [["Ba", "2a", 0.75, 0.25, 0], ["Er", "2b", 0.75, 0.25, 0.5], ["Mn", "2c", 0.25, 0.25, 0.2622], ["Mn", "2c", 0.25, 0.25, 0.7231], ["O", "2c", 0.25, 0.25, 0.995], ["O", "8j", 0.0061, 0.0061, 0.6812]], "relaxed_in": "r²SCAN+U (U = 1.7 eV on Mn)", "starting_structure": "a calculated one from the Materials Project"}, "values": {"magnetic_order_without_4f_moments": "antiferromagnetic", "kind_of_order_is_decided_in_this_method": false, "net_moment_without_4f_moments_μB_per_formula_unit": 0.0, "site_moments_without_4f_moments_μB": {"Mn1": [3.88, -3.88], "Mn2": [3.39, -3.39]}, "list_of_orders": [{"order": "the ground state's order (spins opposed in all of the Mn1–Mn2 pairs at 3.56 Å, none at 3.92 Å, all at 4.12 Å, none of the Mn1–Mn1 pairs at 5.54 Å and all at 5.58 Å)", "energy_meV_per_magnetic_atom": -72}, {"order": "spins opposed in all of the Mn1–Mn2 pairs at 3.56 Å, half at 3.92 Å, all at 4.12 Å, half of the Mn1–Mn1 pairs at 5.54 Å and half at 5.58 Å", "energy_meV_per_magnetic_atom": -57}, {"order": "spins opposed in all of the Mn1–Mn2 pairs at 3.56 Å, half at 3.92 Å, all at 4.12 Å, all of the Mn1–Mn1 pairs at 5.54 Å and half at 5.58 Å", "energy_meV_per_magnetic_atom": -53}, {"order": "spins opposed in all of the Mn1–Mn2 pairs at 3.56 Å, all at 3.92 Å, all at 4.12 Å, none of the Mn1–Mn1 pairs at 5.54 Å and none at 5.58 Å", "energy_meV_per_magnetic_atom": -26}, {"order": "parallel spins", "energy_meV_per_magnetic_atom": 0}]}, "ground_state": {"method": "r²SCAN+U", "program": "our DFT code", "energy_above_hull_meV_per_atom": 0}, "notes_on_the_results": {"notes": ["By their coarse meshes of k-points, the list's energies can be several meV off.", "Spins are opposed in all of the Mn1–Mn2 pairs at 3.49 Å and in none at 3.92 Å. The spins form alternating (001) layers, 3.5 to 4.1 Å apart. The pairs that O bridges at over 140° are Mn–O–Mn at 3.92 Å (159°), all parallel; and Mn–O–Mn at 4.09 Å (180°), all opposed.", "This is the lowest state found from 18 collinear starts. The list's distances and energies, per Mn, are from rougher runs with fewer k-points, on the structure relaxed from parallel spins. With the two compared states relaxed and with the full k-points, this state lies 78 meV per Mn below parallel spins. The list leaves out further states, from −40 up.", "The Mn ions lie on a symmetry axis and, by a rough count from the net moment, may have their d level partly filled, and no run started from a Jahn–Teller distortion that alternates from ion to ion. So r²SCAN+U could have missed a gap that needs such a distortion, or an order of the orbitals or charges.", "The electrons with a U may settle in several states, and this is the lowest that a search found in this cell.", "The crystal comes out as a metal with its U, which suits insulators: a U favours moments, and an order of charges or orbitals that would open a gap can be missed."]}}